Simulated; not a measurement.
{"formula": "Ag3HfF7", "space_group": "Cm", "property": "piezoelectric response", "method": {"name": "r²SCAN, from the Berry phases and stresses of strained cells, the Born charges and the vibrations at Γ, at 0 K", "program": "dft", "known_error": "In our tests of r²SCAN on three crystals like wurtzite, d₃₃ was 2 to 20% from the measured one, and a soft crystal's coefficients, or those whose electrons' and atoms' parts largely cancel, can be much further off."}, "notes": ["The coefficients are the independent ones of one domain, in Voigt's notation, with x along a and y in the plane of a and b. e is for a held strain, and d for a free crystal. Both change sign in the inverted crystal.", "The values leave out spin–orbit coupling.", "The remaining notes are on the crystal's structure and ground state.", "r²SCAN puts Cu's and Ag's filled d levels too high, so such a compound's gap is typically 1 to 2 eV too narrow, and can close."], "caution": "Some of these results are doubtful; see the notes after them.", "values": {"largest_longitudinal_e_C_per_m2": null, "largest_longitudinal_d_pC_per_N": null, "largest_shear_d_pC_per_N": null, "size_of_hydrostatic_d_pC_per_N": null, "largest_longitudinal_g_mV_m_per_N": null, "largest_thickness_coupling_k2_percent": null, "largest_shear_thickness_coupling_k2_percent": null, "largest_clamped_film_e31f_C_per_m2": null, "largest_harvesting_figure_GPa": null, "e_C_per_m2": null, "d_pC_per_N": null}, "structure": {"cell": {"a": 7.723, "b": 7.587, "c": 6.26, "beta": 119.99}, "sites": [["Ag", "2a", 0, 0, 0], ["Ag", "4b", 0.0086, 0.2142, 0.6043], ["Hf", "2a", 0.5547, 0, 0.1056], ["F", "2a", 0.3402, 0, 0.2049], ["F", "2a", 0.6288, 0, 0.8291], ["F", "2a", 0.8664, 0, 0.2779], ["F", "4b", 0.1432, 0.2883, 0.3343], ["F", "4b", 0.364, 0.1878, 0.8619]], "relaxed_in": "r²SCAN", "starting_structure": "a calculated one from the Alexandria database"}, "ground_state": {"method": "r²SCAN", "program": "dft", "energy_above_hull_meV_per_atom": 14, "magnetic_order": "none"}, "notes_on_the_results": {"notes": ["No reliable coefficients were found. With the atoms free, the lowest eigenvalue of the elastic constants, which counts a shear's constant twice, is −64.6 GPa, and still −12.7 GPa with the vibrations and strains stiffened by their likely error, so in this method the structure is mechanically unstable. The lowest eigenvalue belongs to the strain ε₄, with x along a and y in the plane of a and b. What the strained cells gave in r²SCAN follows. Those numbers are for a cell that is held in this shape, and don't count as results. Elastic constants, with the atoms free and no field: C₁₁ = 81.9, C₁₂ = 43.0, C₁₃ = 45.5, C₂₂ = 46.4, C₂₃ = 33.8, C₃₃ = 84.2, C₄₄ = −32.2, C₅₅ = 19.2, C₆₆ = 19.2, C₁₅ = 15.6, C₂₅ = 7.6, C₃₅ = 14.6 and C₄₆ = 2.2 GPa. Piezoelectric stress coefficients, with x along a and y in the plane of a and b: e₁₁ = −0.19, e₁₂ = −0.29, e₁₃ = −0.15, e₁₅ = −0.06, e₂₄ = 3.24, e₂₆ = −0.30, e₃₁ = 0.41, e₃₂ = 0.13, e₃₃ = 0.01 and e₃₅ = 0.23 C/m².", "The lowest vibration at Γ, at 20 cm⁻¹, is too near zero to tell whether the crystal would distort."]}, "run_times": {"this_property": ["r²SCAN DFPT Γ-point phonons, permittivity and Born charges with their ground state (11 atoms, 100 k-points, further k-points of its own for the field's response): 63 s on 16 vCPUs (AMD EPYC).", "r²SCAN single point with Berry-phase polarisation, 9 runs (11 atoms, 100 k-points): 15 to 24 s each on 4 vCPUs (AMD EPYC), summing to 2.7 min.", "Together these used 28 vCPU-minutes."]}}